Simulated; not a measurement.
{"formula": "SrLaIn2", "space_group": "P4/mmm", "property": "plasma frequency and Fermi velocity", "method": {"name": "r²SCAN", "program": "The DFT code and BoltzTraP2 26.3.1", "known_error": "In our tests on 28 metals, its plasma frequencies missed the measured ones by 13% in the median and were mostly too high, most of all in the magnets Fe and FeSn, at 1.7 and 2.6 times the measured."}, "notes": ["BoltzTraP2 interpolated the bands from 972 irreducible k-points. The sums over the Fermi surface are at 300 K, without spin–orbit coupling. The plasma frequency is Drude's, unscreened. All electrons are taken to have one mean free path λ, which isn't calculated. Correlations that make electrons heavier are left out."], "caution": "The crystal's structure or ground state is in some doubt; see the notes after the results.", "structure": {"cell": {"a": 5.662, "c": 4.006}, "sites": [["Sr", "1a", 0, 0, 0], ["La", "1c", 0.5, 0.5, 0], ["In", "2e", 0, 0.5, 0.5]], "relaxed_in": "r²SCAN", "starting_structure": "a calculated one from the Alexandria database"}, "values": {"plasma_frequency_eV": 3.65, "rms_fermi_velocity_1e5_m_per_s": 5.03, "resistivity_times_mean_free_path_1e-16_ohm_m2": 20.6, "lowest_plasma_frequency_eV": 3.29, "highest_plasma_frequency_eV": 4.27, "resistivity_times_mean_free_path_along_best_axis_1e-16_ohm_m2": 16.4, "resistivity_times_mean_free_path_along_worst_axis_1e-16_ohm_m2": 23.6}, "ground_state": {"method": "r²SCAN", "program": "dft", "energy_above_hull_meV_per_atom": 31, "magnetic_order": "none"}, "notes_on_the_results": {"notes": ["The plasma frequency is 3.29 eV in the ab plane and 4.27 along c, with a root mean square of 3.65. On their own k-mesh, these sums have 0.65 states per eV and atom at the Fermi level.", "The resistivity times λ is 23.6 × 10⁻¹⁶ Ω m² in the ab plane and 16.4 along c, with a harmonic mean of 20.6.", "The remaining notes are on the crystal's structure and ground state.", "Another structure of this formula, one built by analogy with a form of SrLaGa₂, in space group P2_1/m, lies 24 meV per atom below the crystal."]}, "run_times": {"this_property": ["r²SCAN single point with band energies, 6 runs (4 atoms, 350 k-points): from 8 s (bands at 69 k-points) to 17 s (bands at 320 k-points) on 4 vCPUs (AMD EPYC), summing to 82 s.", "r²SCAN single point with band energies (4 atoms, 350 k-points, bands at 972 k-points): 10 s on 16 vCPUs (Intel Xeon).", "BoltzTraP2, band interpolation and Boltzmann transport, 4 runs (4 atoms, 4 bands): from 6 s (69 irreducible k-points) to 15 s (972 irreducible k-points) on 4 vCPUs (AMD EPYC), summing to 37 s.", "Together these used 11 vCPU-minutes."]}}